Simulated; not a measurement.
{"formula": "Bi4GeSe7", "space_group": "P-3m1", "property": "Raman spectrum", "method": {"name": "harmonic modes at Γ, from force constants by displacements in r²SCAN+rVV10, and Born charges and Raman tensors by perturbation theory in r²SCAN, with Placzek's formula for a powder's areas at 532 nm and 300 K, off resonance", "program": "The DFT code, with our own scripts for the modes, their symmetries and their areas", "known_error": "In our tests on 40 insulators, half of 110 measured Raman lines were met within 1.4%, and nine in ten within 7%."}, "notes": ["Strongest means of largest area. Widths aren't calculated, and a narrow line may stand taller.", "Only a few kinds of bond are examined in naming a mode's motion, so it may also stretch others.", "The vibrations are calculated without spin–orbit coupling, which can shift them with such heavy atoms.", "The remaining notes are on the crystal's structure and ground state.", "The ground state's two gaps alone don't show whether spin–orbit coupling has inverted the bands.", "Without spin–orbit coupling, the gap in r²SCAN+rVV10 of a compound of Pb, Bi or Po can be far wider than the real one, as it is in PbTe and Bi₂Te₃.", "With spin–orbit coupling a gap in r²SCAN+rVV10 is usually too narrow, unless the bands are inverted, so it needn't be nearer the real one than the gap without."], "caution": "Some of these results are doubtful; see the notes after them.", "structure": {"cell": {"a": 4.114, "c": 22.826}, "sites": [["Bi", "2d", "1/3", "2/3", 0.1542], ["Bi", "2d", "1/3", "2/3", 0.4147], ["Ge", "1a", 0, 0, 0], ["Se", "1b", 0, 0, 0.5], ["Se", "2c", 0, 0, 0.2228], ["Se", "2d", "1/3", "2/3", 0.654], ["Se", "2d", "1/3", "2/3", 0.9321]], "relaxed_in": "r²SCAN+rVV10", "starting_structure": "a calculated one from the Alexandria database"}, "values": {"lines_allowed_by_symmetry": 10, "strongest_line_cm-1": null, "strongest_line_percent_of_area": null, "strongest_line_efficiency_1e-9_per_cm_per_sr": null, "total_efficiency_1e-9_per_cm_per_sr": null, "lines": [{"frequency_cm-1": 30, "symmetry": "Eg", "area_percent_of_strongest": null, "kinetic_energy_and_motion": "Bi 81%, Se 19%"}, {"frequency_cm-1": 40, "symmetry": "Eg", "area_percent_of_strongest": null, "kinetic_energy_and_motion": "Bi 83%, Se 17%"}, {"frequency_cm-1": 50, "symmetry": "A1g", "area_percent_of_strongest": null, "kinetic_energy_and_motion": "Bi 66%, Se 34%"}, {"frequency_cm-1": 71, "symmetry": "A1g", "area_percent_of_strongest": null, "kinetic_energy_and_motion": "Bi 68%, Se 32%"}, {"frequency_cm-1": 113, "symmetry": "Eg", "area_percent_of_strongest": null, "kinetic_energy_and_motion": "Se 85%; stretches Bi–Se"}, {"frequency_cm-1": 134, "symmetry": "Eg", "area_percent_of_strongest": null, "kinetic_energy_and_motion": "Se 86%; stretches Bi–Se"}, {"frequency_cm-1": 139, "symmetry": "Eg", "area_percent_of_strongest": null, "kinetic_energy_and_motion": "Se 92%"}, {"frequency_cm-1": 156, "symmetry": "A1g", "area_percent_of_strongest": null, "kinetic_energy_and_motion": "Se 100%; stretches Bi–Se"}, {"frequency_cm-1": 185, "symmetry": "A1g", "area_percent_of_strongest": null, "kinetic_energy_and_motion": "Se 66%, Bi 34%; stretches Bi–Se"}, {"frequency_cm-1": 186, "symmetry": "A1g", "area_percent_of_strongest": null, "kinetic_energy_and_motion": "Se 68%, Bi 32%; stretches Bi–Se"}], "optical_modes_by_where_symmetry_allows_them": {"Raman": "5A1g + 5Eg", "infrared": "6A2u + 6Eu"}, "mean_electronic_permittivity": 17.48}, "ground_state": {"method": "r²SCAN+rVV10", "program": "dft", "energy_above_hull_meV_per_atom": 16, "magnetic_order": "none"}, "notes_on_the_results": {"notes": ["In r²SCAN+rVV10 the least direct gap is only 0.65 eV, under our limit of 0.7 eV, below which a response of third order depends strongly on the gap, and may not be converged. So the lines' areas are unsettled, and nothing that rests on them counts as a value.", "Its lines under 50 cm⁻¹ aren't counted among the strongest, in the shares or in the efficiencies. They lie close to the laser's own line, and their areas go nearly as the inverse square of an unsure frequency. As calculated, and in percent of the strongest line above 50 cm⁻¹, those areas are 23 at 30, 12 at 40 and 36 at 50 cm⁻¹.", "By the unsettled areas, the line of largest area above 50 cm⁻¹, at 139 cm⁻¹ and of symmetry Eg, has an efficiency of 55570 × 10⁻⁹ per cm and steradian, and 31% of the area of all the lines above 50 cm⁻¹. Together, they have 181786 × 10⁻⁹ per cm and steradian.", "The line at 186 cm⁻¹ is 100% as strong as the strongest, so a small error could make them change places.", "For the three strongest lines above 50 cm⁻¹ by the unsettled areas, the sites with at least 15% of the kinetic energy are: Se2 (46%), Se4 (29%) and Se3 (17%) in the Eg line at 139 cm⁻¹; Se3 (54%) and Bi2 (26%) in the A1g line at 186 cm⁻¹; Bi2 (66%) and Se3 (32%) in the A1g line at 71 cm⁻¹. An element's sites are numbered in the structure's order.", "With a least direct gap of only 0.65 eV in r²SCAN+rVV10, the Raman strengths are rough, and in our test a gap of 1.2 eV gave ZnO the wrong strongest line. They grow fast as a gap narrows, so any error in the gap shows in them, and a laser of 2.33 eV that is near the real gap, or above it, gives other strengths, by resonance.", "The lowest frequency is too near zero to tell whether the crystal would distort, since for such a vibration a real one under 20 cm⁻¹ can't be told from an imaginary one.", "An imaginary mode, Eu at 19i cm⁻¹, isn't Raman-active, and so isn't among the lines.", "Its harmonic spectrum, by frozen waves, has a mode of 23i cm⁻¹ at L, so the crystal may distort at 0 K, and all of this is for the undistorted structure."]}, "run_times": {"this_property": ["r²SCAN+rVV10 finite-difference Γ-point phonons with their ground state, 2 runs (12 atoms): 1.8 min (144 k-points) and 3.6 min (450 k-points) on 16 vCPUs (AMD EPYC).", "r²SCAN DFPT permittivity and Born charges with their ground state (12 atoms, 144 k-points, further k-points of its own for the field's response): 86 s on 16 vCPUs (AMD EPYC).", "r²SCAN DFPT Raman tensors and χ⁽²⁾ with their ground state (12 atoms, 36 k-points, 200-point k-mesh for the density and further k-points of its own for the field's response): 14 min on 16 vCPUs (AMD EPYC).", "Together these used 5.6 vCPU-hours."]}}